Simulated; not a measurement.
{"formula": "BaEu2CoO5", "space_group": "Immm", "property": "magnetic ordering temperature, exchange couplings and magnons", "method": {"name": "r²SCAN+U (U = 2.3 eV on Co and 5.4 eV on Eu) linear response, with a classical Monte Carlo", "program": "The DFT code and UppASD 6.0.2", "known_error": "Our tests had too few crystals with such spins to give its error."}, "notes": ["These values belong to the calculated collinear order, which may well not be the real one, and another order would have others.", "The spins are turned slightly, with all the electrons free to relax, and the energy is mapped on E = −Σ J e·e over pairs of unit vectors, so a positive J favours parallel spins.", "The response is on a k-mesh of 243 points, with 102 empty bands and a smearing of 0.05 eV.", "The Curie–Weiss temperature is much rougher than an ordering temperature, and can have the wrong sign where couplings compete.", "The remaining notes are on the crystal's structure and ground state.", "r²SCAN can make the volume of a compound of divalent Eu 5% too small. It also binds trivalent Eu too weakly, by about 0.6 eV for each Eu atom beyond its usual error, in our test against measurement.", "r²SCAN+U can choose the wrong magnetic order, or give one to a crystal that really has none."], "caution": "Some of these results are doubtful; see the notes after them.", "structure": {"cell": {"a": 3.778, "b": 5.888, "c": 11.607}, "sites": [["Ba", "2a", 0, 0, 0], ["Eu", "4j", 0.5, 0, 0.295], ["Co", "2c", 0.5, 0.5, 0], ["O", "2d", 0.5, 0, 0.5], ["O", "8l", 0, 0.2405, 0.3568]], "relaxed_in": "r²SCAN+U (U = 2.3 eV on Co)", "starting_structure": "a calculated one from the Materials Project"}, "values": {"curie_temperature_K": null}, "ground_state": {"method": "r²SCAN+U", "program": "dft", "energy_above_hull_meV_per_atom": 0, "magnetic_order": "ferromagnetic", "kind_of_order_is_decided_in_this_method": false}, "notes_on_the_results": {"notes": ["None of the figures below is given as a value, since its Eu has the moment of the trivalent ion, whose real orbital moment cancels its spin, so that the real crystal may lack the model's spins on Eu.", "In this calculation it is an insulator, with a gap of 0.19 eV. That is judged on a k-mesh, between whose points so narrow a gap may close. Its spins are Eu 6.02 and Co 2.95 μB, with what they induce around them.", "The chief couplings in meV, each with the first atom's number of such neighbours: Eu–Co −1.2 (2 at 3.04 Å), +6.2 (2 at 4.52 Å); Eu–Eu +0.07 (4 at 3.65 Å), +0.30 (2 at 3.78 Å); Co–Co −24.0 (2 at 3.78 Å).", "All of one atom's couplings add up to: Eu +10.9, Co −28.8 meV. The model fades them out between 7 and 14 Å, and each sum is of the faded ones, though the chief couplings are given whole.", "Cooled in UppASD, the model ends in a spiral or canted state, 17 meV per spin below this order. In that state the Eu–Co pairs at 3.04 Å that are parallel in this order have a mean cosine of 0.00, and the Co–Co pairs at 3.78 Å that are parallel in this order have a mean cosine of −1.00.", "In a classical Monte Carlo (UppASD) the cooled state orders at 63 K, against 206 K in mean field. That state isn't the collinear order that was calculated. Couplings from small turns may not hold so far from the calculated order, so they suggest only that turning some spins would lower it. In one direction its order has next to no stiffness, since its layers or chains are hardly coupled or since couplings cancel, and a lone layer or chain of such spins never quite orders. So the Monte Carlo's figure is only an estimate: the temperature at which the order spreads across the finite sample that was simulated, or across one of its layers. Whether and where the real crystal orders would depend on its anisotropy and on quantum fluctuations, which are left out. The Curie–Weiss temperature is +17 K for these classical spins.", "The remaining notes are on the crystal's structure and ground state.", "Its Eu has a moment of about 6 μB, which marks it as trivalent, or nearly so. The real trivalent ion has no moment in its ground state, since its orbital moment, which is left out here, cancels its spin. r²SCAN+U also puts its one empty majority-spin 4f level at or just above the Fermi level, which closes any real gap or makes it far too narrow.", "The magnetic order is undecided, since the lowest states are too close to rank with confidence.", "r²SCAN puts europium's filled 4f states too high, which often closes a gap, and then makes its magnetic order unreliable. In that functional the crystal's electrons nearly fill whole bands, so the real one may well be a semiconductor."]}, "run_times": {"this_property": ["r²SCAN+U single point (9 atoms, 128 k-points, spin-polarised, light settings): 15 s on 4 vCPUs (AMD EPYC).", "r²SCAN+U single point with exchange couplings (9 atoms, 243 k-points, spin-polarised): 4.0 min on 16 vCPUs (AMD EPYC).", "UppASD, classical Heisenberg Monte Carlo temperature scan with the model's ground state (3 spins and 392 couplings per cell, supercells of some thousands of spins): 39 s on 16 vCPUs (AMD EPYC).", "Together these used 75 vCPU-minutes."]}}